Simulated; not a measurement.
{"formula": "Cu2SnSeS2", "space_group": "Cmc2_1", "property": "surface energy and work function", "of": {"face": "(1 0 0)", "termination": "CuS, with SnSe at 2.08 Å beneath it as cut"}, "method": {"name": "r²SCAN on a slab", "program": "dft", "known_error": "In our r²SCAN tests, work functions were 0.2 eV too low on average and up to 0.7 (37 faces of 16 crystals), and five elements' mean surface energies within 21% of measurement; compounds' are untested."}, "notes": ["The surface stress is rough: in our test on one face of a metal, it went from 0.8 to 1.9 N/m with the mesh and the thickness.", "The cut breaks 9.2 Cu–S (2.29 Å) bonds per nm², for the two new faces together.", "The slab is bare and stoichiometric. A learned potential (PET-OMat) chose its cut and starting positions, from which r²SCAN relaxed it. A reconstruction may have been missed, and no other thickness was tried.", "The values leave out spin–orbit coupling.", "The remaining notes are on the crystal's structure and ground state.", "r²SCAN puts Cu's and Ag's filled d levels too high, so such a compound's gap is typically 0.6 to 1.1 eV too narrow, and can close."], "caution": "Some of these results are doubtful; see the notes after them.", "structure": {"cell": {"a": 11.633, "b": 6.73, "c": 6.45}, "sites": [["Cu", "8b", 0.1802, 0.1549, 0], ["Sn", "4a", 0, 0.3101, 0.4665], ["Se", "4a", 0, 0.3096, 0.8744], ["S", "8b", 0.1775, 0.1559, 0.3555]], "relaxed_in": "r²SCAN", "starting_structure": "a calculated one from the Alexandria database", "slab": {"atoms": 24, "thickness_A": 11.6, "surface_cell": {"a": 6.45, "b": 6.73, "gamma": 90.0}}}, "values": {"surface_energy_J_per_m2": 0.31, "work_function_eV": null, "tensile_surface_stress_averaged_over_directions_N_per_m": -0.5, "outer_atoms_move_out_from_slab_middle_A": {"S": 0.04, "Cu": -0.52}}, "ground_state": {"method": "r²SCAN", "program": "dft", "energy_above_hull_meV_per_atom": 31, "magnetic_order": "none"}, "notes_on_the_results": {"notes": ["The crystal has next to no gap, but the slab has one of 0.53 eV, and its Fermi level is taken at the middle of that. So its levels are unreliable, and aren't given as values.", "The atoms of so soft a crystal can stay where the learned potential left them, with forces under the limit, so the outer atoms' moves are unsure."]}, "run_times": {"this_property": ["The learned potential PET-OMat, first guess at the structure, which DFT may not use (12 atoms): 9 s on 4 vCPUs (AMD EPYC).", "The learned potential PET-OMat, screening and relaxations of candidate slabs, 3 runs (at most 112 atoms): from 62 s (1 face) to 7.6 min (13 faces) on 16 vCPUs (AMD EPYC), summing to 9.9 min.", "r²SCAN relaxation in a fixed cell, 3 runs (24 atoms, 36 k-points, cell with vacuum): from 29 s (6 steps) to 73 s (5 steps) on 16 vCPUs, summing to 2.5 min.", "r²SCAN single point, 6 runs: from 25 s (12 atoms, 891 k-points) to 88 s (12 atoms, 972 k-points) on 16 vCPUs, summing to 5.9 min.", "r²SCAN single point with band energies (24 atoms, 81 k-points, bands at 16 k-points, cell with vacuum): 48 s on 16 vCPUs (Intel Xeon).", "Together these used 5.1 vCPU-hours.", "These runs were for 3 cuts of its faces together."]}}